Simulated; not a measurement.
{"material": "amorphous SiO₂/largely crystalline HfO₂ with an oxide layer of 50% Be and 50% Nb", "family": "dipole layers between amorphous silica and largely crystalline hafnia", "design": {"dopant": "Nb", "codopant": "Be", "share": 50}, "added_cations_1e14_per_cm2": {"Be": 3.63, "Nb": 3.63}, "method": "Learned potentials made this structure. NEP89 quenched the two films, and PET-MAD relaxed them, and then, with every mass set to 25 u, melted the middle of the stack at 5000 K, held it at 3200 K for 4.5 ps, cooled it to 1400 K in 9 ps and then to 100 K, and relaxed it. r²SCAN at 500 eV (PAW, Γ point, dipole correction) then relaxed it for up to 12 steps, towards 0.12 eV/Å. Atoms tagged 0 stayed where the potentials put them, and those tagged 2 moved as one body. The undoped stacks' and crystalline oxides' values were calculated beforehand in the DFT code, with the same PAW files. A threshold shift is the vacuum step of a blank, which is the same stack with a layer of HfO₂, less this stack's.", "check_against_measurements": "This method missed its check: for six elements, differences between mean shifts were 0.32 V off, where 0.25 was allowed and predicting no change gives 0.44. That supports a large change's direction, and not its size. The other quantities are unchecked. No measured shift was compared for Be. No measured shift was compared for Nb.", "limits": "There is no silicon channel, gate metal or fixed charge, and the layer was put at the interface by hand. The potentials have no explicit long-range electrostatics. PET-MAD's energies favour large dipoles more than r²SCAN's do, so it probably exaggerates differences between layers. The slab's free faces can set its gap. The melt's height is fixed by an assumed volume for each oxide, which the added thickness mostly repeats.", "note": "This is one small glass. Its step scatters from glass to glass by 0.6 to 1.2 V, depending on the layer, so only the mean of many is a prediction. A state's shares are as the DFT code divides it among the atoms, and another division would give other shares.", "zero_of_the_shifts": "The blank only adds HfO₂ to HfO₂, which should shift nothing, yet its vacuum step lies 0.26 ± 0.05 V from that of the stack with no layer, for an unknown cause. So the zero of these shifts is unsure by about that much, and those from the blank were mostly more negative than the measured ones. This layer's mean shift is negative from the blank and positive from the stack with no layer, so the calculation doesn't show which way it moves a threshold.", "threshold_shift_of_all_cells_V": {"mean": -0.103, "standard_error": 0.074, "cells": 126, "mean_from_the_stack_with_no_layer": 0.166}, "r2SCAN": {"vacuum_step_hafnia_less_silica_eV": -1.794, "slab_gap_eV": 3.139, "highest_filled_state_shares": {"O": 0.95, "Si": 0.03, "Hf": 0.0, "Nb": 0.0, "Be": 0.02}, "lowest_empty_state_shares": {"O": 0.31, "Si": 0.02, "Hf": 0.02, "Nb": 0.65, "Be": 0.0}, "threshold_shift_V": 0.377, "largest_force_left_eV_per_angstrom": 0.072, "dopants": {"Be": {"effective_coordination_number": 3.33, "oxygen_bond_angstrom": 1.579, "share_of_its_oxygens_on_Si": 0.55, "share_of_its_oxygens_on_Hf": 0.36}, "Nb": {"effective_coordination_number": 4.19, "oxygen_bond_angstrom": 1.895, "share_of_its_oxygens_on_Si": 0.47, "share_of_its_oxygens_on_Hf": 0.29}}, "Si_O_Si_bridges": 42, "oxygens_on_one_Si": 13, "O_O_bonds": 0}, "structure_from_the_learned_potentials": {"cell_angstrom": [10.5, 10.5, 29.0], "elements": "O O O O O O Si O O O O O Si Si O O Si O O Si O O Si Si O O O Si O Si Si O O O O O Si O O O Si O O Si Si Si O Si Si Si Si Si O O Si Si O O O O O Si O O Si O O O O O O O Hf O Hf Hf O Hf Hf Hf O Hf O O O O O O O Hf Hf O Hf Hf O O O O Hf O O O Hf O O O O Hf O O O O O Hf O O O Hf Hf Hf O Hf O O O Hf Hf O O O O O O O O O O Hf Hf O O O Hf O O O Nb Be O Be O O O Be O Nb O O O O O Nb O Be Nb O", "tags": "1101110100001111010000111111010101100110101000101111100111111001100000012111212122221221212121112122112121121112211121111222212211221222212111221111111111111111111111", "positions_angstrom": [[8.772, 6.852, 10.97], [2.9, 1.12, 12.689], [5.738, 10.232, 6.433], [0.882, 3.256, 12.286], [2.641, 4.926, 13.255], [4.628, 1.299, 10.66], [6.43, 6.566, 7.661], [0.527, 5.894, 12.008], [1.25, 0.537, 7.546], [0.655, 1.933, 5.425], [3.642, 8.702, 6.871], [6.142, 5.999, 9.183], [7.433, 6.188, 11.621], [4.987, 6.548, 10.198], [10.061, 1.29, 9.215], [6.937, 6.789, 18.178], [0.728, 7.141, 8.062], [2.287, 1.968, 9.504], [9.621, 7.134, 5.515], [8.644, 1.46, 8.4], [10.139, 5.967, 7.819], [3.02, 0.403, 5.753], [4.14, 4.658, 12.446], [10.272, 2.081, 12.482], [5.122, 10.239, 12.551], [8.957, 2.556, 11.667], [1.8, 9.202, 12.958], [1.018, 4.701, 12.955], [0.461, 9.756, 5.32], [5.47, 10.396, 14.107], [0.999, 1.764, 8.582], [4.086, 5.48, 11.039], [2.16, 6.698, 7.409], [0.666, 7.036, 9.701], [7.359, 4.613, 11.141], [4.944, 6.432, 6.946], [1.363, 0.512, 5.929], [7.922, 2.664, 9.288], [9.808, 1.964, 14.064], [7.773, 0.113, 8.174], [3.42, 0.788, 9.744], [8.379, 9.39, 6.003], [7.619, 6.119, 13.249], [7.14, 9.61, 7.06], [4.124, 10.233, 6.81], [3.674, 7.267, 7.582], [4.371, 9.877, 15.223], [10.28, 2.947, 6.41], [10.189, 6.1, 10.629], [7.061, 8.818, 15.995], [1.92, 10.488, 12.036], [8.483, 3.595, 10.515], [9.737, 4.595, 10.121], [0.056, 8.493, 7.466], [9.87, 8.713, 6.014], [4.47, 1.417, 12.322], [0.436, 0.718, 11.948], [8.557, 8.334, 16.348], [4.463, 3.129, 12.262], [1.911, 5.373, 16.174], [6.654, 4.014, 17.782], [9.252, 5.818, 6.463], [8.962, 2.128, 6.948], [6.069, 7.067, 11.336], [6.975, 3.013, 16.5], [9.746, 4.379, 5.819], [3.961, 7.389, 9.177], [6.796, 8.162, 7.724], [7.65, 5.815, 6.868], [4.055, 0.388, 8.304], [0.745, 3.134, 7.726], [2.535, 10.155, 10.538], [5.225, 6.759, 22.15], [5.773, 1.877, 16.426], [5.175, 0.592, 18.135], [8.777, 5.883, 18.076], [5.224, 2.875, 23.623], [6.921, 8.368, 19.476], [3.474, 4.171, 23.253], [1.766, 0.533, 18.471], [1.725, 2.876, 23.625], [6.976, 9.422, 23.251], [10.475, 0.392, 21.865], [6.974, 2.921, 21.669], [6.387, 9.395, 17.395], [5.227, 8.127, 23.621], [5.224, 0.067, 23.675], [1.623, 8.965, 15.665], [3.473, 2.92, 21.668], [1.706, 5.723, 18.196], [3.475, 9.422, 23.251], [3.442, 1.764, 18.098], [6.972, 4.171, 23.253], [10.396, 3.235, 19.586], [5.25, 9.583, 19.645], [5.122, 5.531, 16.274], [3.475, 0.393, 21.861], [1.159, 2.457, 15.949], [8.723, 6.757, 22.151], [10.478, 8.172, 21.664], [10.434, 4.468, 17.637], [8.808, 1.856, 20.058], [10.475, 9.419, 23.252], [1.777, 1.804, 20.068], [3.476, 5.644, 21.864], [1.786, 7.04, 19.916], [5.178, 1.773, 19.951], [1.724, 6.757, 22.149], [0.122, 4.661, 14.316], [3.396, 7.227, 17.786], [8.756, 7.075, 19.957], [8.725, 8.126, 23.622], [8.724, 0.068, 23.68], [6.988, 2.999, 19.616], [3.408, 9.78, 17.837], [8.653, 4.368, 19.481], [10.476, 2.919, 21.671], [8.98, 0.612, 18.132], [10.467, 8.401, 19.518], [3.474, 3.162, 19.582], [0.167, 9.785, 18.018], [5.226, 1.508, 22.15], [3.476, 8.171, 21.666], [1.724, 5.317, 23.676], [5.224, 5.317, 23.678], [5.216, 5.625, 18.362], [1.725, 1.507, 22.152], [8.726, 2.877, 23.626], [3.476, 4.607, 18.135], [5.303, 4.28, 19.87], [8.721, 5.317, 23.679], [6.973, 5.643, 21.863], [1.6, 4.324, 19.694], [6.978, 8.172, 21.665], [1.724, 8.126, 23.62], [6.977, 0.395, 21.863], [1.726, 0.067, 23.678], [3.478, 8.428, 19.536], [10.474, 4.171, 23.255], [1.799, 9.587, 19.886], [5.098, 7.025, 19.945], [8.581, 9.539, 19.409], [8.727, 1.509, 22.154], [10.472, 5.644, 21.865], [3.834, 3.346, 15.222], [6.561, 3.699, 15.07], [10.326, 3.504, 15.813], [0.981, 9.216, 14.198], [6.88, 9.916, 14.765], [9.574, 0.6, 14.736], [3.499, 7.159, 14.903], [7.084, 1.371, 18.378], [10.061, 9.676, 14.411], [9.534, 9.367, 15.833], [5.316, 1.546, 13.917], [6.761, 5.746, 14.879], [8.198, 5.539, 16.065], [0.109, 1.807, 18.203], [10.495, 6.976, 18.054], [9.052, 0.339, 16.186], [5.021, 5.339, 13.645], [3.315, 8.522, 16.046], [8.581, 2.77, 16.553], [5.181, 2.592, 15.058], [3.529, 5.118, 15.295], [6.292, 7.524, 15.378]]}, "structure_after_r2SCAN": {"cell_angstrom": [10.5, 10.5, 29.0], "elements": "O O O O O O Si O O O O O Si Si O O Si O O Si O O Si Si O O O Si O Si Si O O O O O Si O O O Si O O Si Si Si O Si Si Si Si Si O O Si Si O O O O O Si O O Si O O O O O O O Hf O Hf Hf O Hf Hf Hf O Hf O O O O O O O Hf Hf O Hf Hf O O O O Hf O O O Hf O O O O Hf O O O O O Hf O O O Hf Hf Hf O Hf O O O Hf Hf O O O O O O O O O O Hf Hf O O O Hf O O O Nb Be O Be O O O Be O Nb O O O O O Nb O Be Nb O", "tags": "1101110100001111010000111111010101100110101000101111100111111001100000012111212122221221212121112122112121121112211121111222212211221222212111221111111111111111111111", "positions_angstrom": [[8.792, 6.885, 10.843], [2.998, 1.13, 12.73], [5.738, 10.232, 6.433], [0.931, 3.319, 12.35], [2.704, 5.044, 13.221], [4.638, 1.366, 10.632], [6.43, 6.566, 7.661], [0.504, 5.935, 12.022], [1.25, 0.537, 7.546], [0.655, 1.933, 5.425], [3.642, 8.702, 6.871], [6.142, 5.999, 9.183], [7.464, 6.246, 11.53], [4.999, 6.584, 10.178], [10.064, 1.286, 9.213], [7.073, 7.053, 18.111], [0.728, 7.141, 8.062], [2.287, 1.98, 9.5], [9.621, 7.134, 5.515], [8.644, 1.46, 8.4], [10.139, 5.967, 7.819], [3.02, 0.403, 5.753], [4.186, 4.73, 12.407], [10.317, 2.147, 12.54], [5.308, 10.378, 12.513], [8.996, 2.595, 11.716], [1.809, 9.254, 13.002], [1.082, 4.784, 12.966], [0.461, 9.756, 5.32], [5.714, 10.586, 14.047], [0.999, 1.764, 8.582], [4.104, 5.514, 10.996], [2.16, 6.698, 7.409], [0.711, 7.025, 9.695], [7.394, 4.648, 11.134], [4.944, 6.432, 6.946], [1.363, 0.512, 5.929], [7.946, 2.662, 9.318], [9.853, 2.054, 14.135], [7.773, 0.113, 8.174], [3.431, 0.815, 9.742], [8.379, 9.39, 6.003], [7.708, 6.261, 13.153], [7.14, 9.61, 7.06], [4.124, 10.233, 6.81], [3.674, 7.267, 7.582], [4.648, 10.098, 15.192], [10.28, 2.947, 6.41], [10.212, 6.106, 10.605], [7.349, 9.093, 15.975], [1.971, 10.535, 12.082], [8.516, 3.604, 10.532], [9.781, 4.586, 10.133], [0.056, 8.493, 7.466], [9.87, 8.713, 6.014], [4.54, 1.492, 12.291], [0.497, 0.793, 12.014], [8.775, 8.5, 16.534], [4.457, 3.2, 12.226], [2.108, 5.803, 16.054], [6.639, 4.251, 17.652], [9.252, 5.818, 6.463], [8.962, 2.128, 6.948], [6.092, 7.124, 11.291], [7.07, 3.252, 16.421], [9.746, 4.379, 5.819], [3.961, 7.389, 9.177], [6.796, 8.162, 7.724], [7.65, 5.815, 6.868], [4.055, 0.388, 8.304], [0.745, 3.134, 7.726], [2.565, 10.195, 10.577], [5.36, 7.184, 22.019], [5.931, 2.063, 16.32], [5.28, 0.907, 18.038], [8.959, 6.324, 17.811], [5.359, 3.3, 23.492], [7.07, 8.708, 19.336], [3.609, 4.596, 23.122], [1.889, 0.906, 18.25], [1.86, 3.301, 23.495], [7.111, 9.848, 23.12], [10.61, 0.818, 21.734], [7.109, 3.347, 21.538], [6.569, 9.654, 17.337], [5.362, 8.553, 23.49], [5.359, 0.493, 23.544], [1.909, 9.076, 15.687], [3.608, 3.346, 21.538], [1.875, 6.066, 18.071], [3.61, 9.847, 23.12], [3.567, 2.092, 17.959], [7.107, 4.597, 23.122], [10.504, 3.647, 19.44], [5.4, 9.949, 19.558], [5.279, 5.826, 16.147], [3.61, 0.819, 21.731], [1.358, 2.547, 15.93], [8.858, 7.183, 22.02], [10.613, 8.597, 21.534], [10.632, 4.778, 17.467], [8.931, 2.297, 19.946], [10.61, 9.844, 23.121], [1.915, 2.165, 19.904], [3.611, 6.069, 21.733], [1.956, 7.43, 19.792], [5.263, 2.165, 19.84], [1.859, 7.183, 22.018], [0.273, 4.747, 14.386], [3.673, 7.517, 17.718], [8.922, 7.476, 19.807], [8.86, 8.552, 23.491], [8.859, 0.494, 23.549], [7.097, 3.413, 19.494], [3.558, 10.098, 17.734], [8.765, 4.765, 19.23], [10.611, 3.344, 21.54], [9.024, 1.008, 18.111], [10.607, 8.765, 19.37], [3.597, 3.499, 19.451], [0.25, 10.077, 17.705], [5.361, 1.934, 22.02], [3.611, 8.596, 21.536], [1.859, 5.742, 23.546], [5.359, 5.743, 23.547], [5.338, 5.977, 18.26], [1.86, 1.933, 22.022], [8.861, 3.302, 23.495], [3.616, 4.909, 17.993], [5.421, 4.681, 19.793], [8.856, 5.742, 23.548], [7.108, 6.069, 21.733], [1.726, 4.704, 19.58], [7.113, 8.597, 21.535], [1.859, 8.551, 23.489], [7.112, 0.821, 21.732], [1.861, 0.492, 23.548], [3.622, 8.809, 19.421], [10.609, 4.597, 23.124], [1.866, 9.979, 19.674], [5.254, 7.42, 19.844], [8.757, 9.928, 19.361], [8.862, 1.934, 22.023], [10.607, 6.069, 21.734], [3.979, 3.566, 15.22], [6.701, 3.906, 14.976], [10.469, 3.554, 15.824], [1.122, 9.332, 14.322], [7.149, 10.116, 14.666], [9.549, 0.682, 14.821], [3.79, 7.4, 14.732], [7.154, 1.692, 18.386], [10.288, 9.866, 14.747], [9.886, 9.638, 16.274], [5.455, 1.721, 13.841], [6.868, 5.972, 14.793], [8.332, 5.747, 15.943], [0.194, 2.153, 18.1], [10.718, 7.322, 17.934], [8.899, 0.518, 16.235], [5.111, 5.453, 13.549], [3.621, 8.691, 15.948], [8.669, 2.994, 16.596], [5.308, 2.785, 14.963], [3.679, 5.348, 15.199], [6.596, 7.782, 15.332]]}, "run_times": ["melt and quench of 2 cells with the learned potential PET-MAD, 64 runs (166 atoms): 3,505 to 8,430 s each on 4 vCPUs (AMD EPYC).", "r²SCAN relaxation, 128 runs (166 atoms): 115 to 928 s each on 16 vCPUs (AMD EPYC, Intel Xeon).", "HSE06 single point, 4 runs (166 atoms): 408 to 660 s each on 16 vCPUs (AMD EPYC, Intel Xeon)."]}